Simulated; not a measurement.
{"formula": "Sr2Pd4Zn3Sn", "space_group": "P-4m2", "property": "plasma frequency and Fermi velocity", "method": {"name": "r²SCAN", "program": "The DFT code and BoltzTraP2 26.3.1", "known_error": "In our tests on 28 metals, its plasma frequencies missed the measured ones by 13% in the median and were mostly too high, most of all in the magnets Fe and FeSn, at 1.7 and 2.6 times the measured."}, "notes": ["BoltzTraP2 interpolated the bands from 252 irreducible k-points. The sums over the Fermi surface are at 300 K, without spin–orbit coupling. The plasma frequency is Drude's, unscreened. All electrons are taken to have one mean free path λ, which isn't calculated. Correlations that make electrons heavier are left out."], "structure": {"cell": {"a": 4.381, "c": 10.668}, "sites": [["Sr", "2g", 0, 0.5, 0.237], ["Pd", "1a", 0, 0, 0], ["Pd", "1b", 0.5, 0.5, 0], ["Pd", "2g", 0, 0.5, 0.639], ["Zn", "1c", 0.5, 0.5, 0.5], ["Zn", "2g", 0, 0.5, 0.8774], ["Sn", "1d", 0, 0, 0.5]], "relaxed_in": "r²SCAN", "starting_structure": "a calculated one from the Alexandria database"}, "values": {"plasma_frequency_eV": 4.5, "rms_fermi_velocity_1e5_m_per_s": 6.46, "resistivity_times_mean_free_path_1e-16_ohm_m2": 16.3, "lowest_plasma_frequency_eV": 3.66, "highest_plasma_frequency_eV": 4.87, "resistivity_times_mean_free_path_along_best_axis_1e-16_ohm_m2": 13.9, "resistivity_times_mean_free_path_along_worst_axis_1e-16_ohm_m2": 25.1}, "ground_state": {"method": "r²SCAN", "program": "dft", "energy_above_hull_meV_per_atom": 72, "magnetic_order": "none"}, "notes_on_the_results": {"notes": ["The plasma frequency is 4.87 eV in the ab plane and 3.66 along c, with a root mean square of 4.50. On their own k-mesh, these sums have 0.38 states per eV and atom at the Fermi level.", "The resistivity times λ is 13.9 × 10⁻¹⁶ Ω m² in the ab plane and 25.1 along c, with a harmonic mean of 16.3."]}, "run_times": {"this_property": ["r²SCAN single point with band energies (10 atoms, 256 k-points, bands at 50 k-points): 31 s on 4 vCPUs (AMD EPYC).", "r²SCAN single point with band energies, 4 runs (10 atoms, 256 k-points): from 16 s (bands at 105 k-points) to 37 s (bands at 320 k-points) on 16 vCPUs (AMD EPYC), summing to 1.9 min.", "BoltzTraP2, band interpolation and Boltzmann transport, 3 runs (10 atoms, 8 bands): from 8 s (50 irreducible k-points) to 10 s (252 irreducible k-points) on 4 vCPUs (AMD EPYC), summing to 27 s.", "Together these used 35 vCPU-minutes."]}}